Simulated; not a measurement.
{"formula": "MgCdTe2", "space_group": "Pmc2_1", "property": "orbital make-up of the electronic states", "method": {"name": "r²SCAN+rVV10, with Löwdin's projections of the states", "program": "our DFT code", "known_error": "In our tests on 61 crystals, our DFT code and VASP agreed within 0.05 eV on a centre and 1 point on a share nine times in ten, but another choice of orbitals often changes a share by 10 to 60% of itself, and typically moves a centre by 0.1 eV, or by 0.3 for an early metal's d and 0.7 for a metal's p."}, "notes": ["Our DFT code projects the states on free atoms' orbitals, made orthogonal by Löwdin's method, and our own script averages over energy, so counts and shares are approximate.", "A shell's centre is the mean energy of the middle 80% of its filled states, over all its element's atoms, and its marks are the means around their 10% and 90% points. Its count includes its share of the bonds, so a formally empty shell has one too.", "In our tests against measurement (in arXiv:1505.05245 and arXiv:2007.11150), r²SCAN put the d states of Zn and Cd 1.6 to 3.2 eV too high.", "Energies are from the valence-band top, and states are counted down to −17 eV. A shell may have gaps between its marks, so its centre is a mean and needn't be a level. Weight in a distant band can pull a mark far out, and the centre too.", "The shares of the highest filled and the lowest empty state are means over any states that are degenerate with them. Those within 0.3 eV can differ, since a flatter band nearby can outweigh that state.", "These states are calculated without spin–orbit coupling, which would split Te 5p.", "The remaining notes are on the crystal's structure and ground state.", "The gap in r²SCAN+rVV10 is typically 20 to 30% too narrow, by our tests.", "With spin–orbit coupling a gap in r²SCAN+rVV10 is usually too narrow, so it needn't be nearer the real one than the gap without."], "caution": "Some of these results are doubtful; see the notes after them.", "structure": {"cell": {"a": 4.588, "b": 7.908, "c": 7.498}, "sites": [["Mg", "2a", 0, 0.1665, 0], ["Cd", "2b", 0.5, 0.3332, 0.4986], ["Te", "2a", 0, 0.1639, 0.6283], ["Te", "2b", 0.5, 0.3293, 0.1211]], "relaxed_in": "r²SCAN+rVV10", "starting_structure": "a calculated one from the Alexandria database"}, "values": {"filled_shells": {"Cd 4d": {"electrons_per_atom": 10.0, "centre_eV": -8.0, "lower_mark_eV": -8.3, "upper_mark_eV": -7.8}, "Te 5s": {"electrons_per_atom": 1.9, "centre_eV": -10.42, "lower_mark_eV": -10.7, "upper_mark_eV": -8.3}, "Te 5p": {"electrons_per_atom": 5.2, "centre_eV": -1.69, "lower_mark_eV": -3.5, "upper_mark_eV": -0.6}}, "shares_within_0.3_eV_of_the_valence_band_top_percent": {"Te 5p": 95, "Cd 4d": 2, "the rest": 3}, "shares_within_0.3_eV_of_the_conduction_band_bottom_percent": {"Te 5s": 22, "Te 5p": 13, "the rest": 65}, "shares_of_the_highest_filled_state_percent": {"Te 5p": 96, "Cd 4d": 2, "the rest": 2}, "shares_of_the_lowest_empty_state_percent": {"Te 5s": 26, "Te 5p": 6, "the rest": 68}}, "ground_state": {"method": "r²SCAN+rVV10", "program": "our DFT code", "energy_above_hull_meV_per_atom": 4, "magnetic_order": "none"}, "notes_on_the_results": {"notes": ["At the conduction-band bottom the band is so light that few k-points lie near it, so the shares within 0.3 eV of it may be off by 10 points.", "The rest of the states lies in shells that aren't named, such as most elements' outer s, or in no orbital, as between the atoms. At the conduction-band bottom it is so large that the named shells are a poor description. Most metals' empty p shells aren't projected on, so their neighbours' counts and shares take in part of that weight."]}, "run_times": {"this_property": ["Our DFT code, r²SCAN+rVV10 single point with density of states (8 atoms, 96 k-points, 672-point k-mesh for the density of states): 34 s on 16 vCPUs (AMD EPYC)."]}}